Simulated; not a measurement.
{"formula": "MgPdZn2", "space_group": "I4/mmm", "property": "electric field gradients and quadrupole couplings", "method": {"name": "r²SCAN", "program": "our DFT code", "known_error": "In our tests on 74 crystals, 83 quadrupole couplings of various elements lay typically 10% from the measured ones, and within 25% four times in five, though small ones can be far off."}, "notes": ["The gradients are for atoms at rest. Vzz is the tensor's principal value of largest size. A coupling is the size of eQVzz/h, for the isotope's tabulated quadrupole moment Q (Stone, IAEA, INDC(NDS)-0833, 2021).", "The gradient at Pd is what is left of large parts that cancel. In our repeats of gradients over 0.3 × 10²¹ V/m² that passed our other checks, our DFT code's and VASP's sizes differed by over a quarter at 3 of 36 sites of Pd and 12 of 55 of Pt."], "caution": "Some of these results are doubtful; see the notes after them.", "values": {"sites": {"Mg": {"Vzz_1e21_V_per_m2": 1.44, "asymmetry": 0.0, "isotope": "25Mg", "quadrupole_coupling_size_MHz": 6.92, "highest_NQR_line_MHz": 2.08}, "Pd": {"Vzz_1e21_V_per_m2": -4.88, "asymmetry": 0.0, "isotope": "105Pd", "quadrupole_coupling_size_MHz": 77.8, "highest_NQR_line_MHz": 23.3}, "Zn": {"Vzz_1e21_V_per_m2": -3.16, "asymmetry": 0.0, "Vzz_axis": "along c", "isotope": "67Zn", "quadrupole_coupling_size_MHz": 9.31, "highest_NQR_line_MHz": 2.79}}}, "structure": {"cell": {"a": 3.796, "c": 8.197}, "sites": [["Mg", "2a", 0, 0, 0], ["Pd", "2b", 0, 0, 0.5], ["Zn", "4d", 0, 0.5, 0.25]], "relaxed_in": "r²SCAN", "starting_structure": "a calculated one from the Open Quantum Materials Database"}, "ground_state": {"method": "r²SCAN", "program": "our DFT code", "energy_above_hull_meV_per_atom": 19, "magnetic_order": "none"}, "notes_on_the_results": {"notes": ["At Mg and Pd, a coarser mesh of k-points may change the gradient by up to a quarter, or by 0.04 × 10²¹ V/m² where it is small."]}, "run_times": {"this_property": ["Our DFT code, r²SCAN single point with electric field gradients (4 atoms, 18,000 k-points): 11 s on 16 vCPUs (AMD EPYC).", "Our DFT code, r²SCAN single point with electric field gradients (4 atoms, 6,912 k-points): 27 s on 4 vCPUs (AMD EPYC).", "Together these used 4.7 vCPU-minutes."]}}